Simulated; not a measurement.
{"material": "LaIr₂ on BeTe(110)", "family": "metallic compounds on III–V and II–VI semiconductors", "design": {"semiconductor": "BeTe", "face": "(110)", "contact": "LaIr2"}, "name": "LaIr₂ on BeTe(110)", "semiconductor": "BeTe", "semiconductor_face": "(110)", "contact": "LaIr2", "contact_structure": "relaxed from COD 2310884", "contact_space_group": "Fd-3m", "spin": "none, so any magnetic order is left out", "terminating_element": null, "segregated_element": null, "method": "Periodic cells of alternating semiconductor and contact, each with two interfaces and its own orientation of the contact, which takes the strain. The learned potential PET-MAD chose each cell's endings and arrangement. Our DFT code then relaxed all but the semiconductor's middle in r²SCAN (PAW, 480 eV). A barrier joins r²SCAN's Fermi level to the bulk's HSE06 band edges through the electrostatic potential in that middle, with spin–orbit coupling in the valence edge. It and the interface energy are means of the cell's two interfaces. The interface energy is against the bulk semiconductor and the strained contact, whose strain energy is the learned potential's, at the chemical potentials given, which are in the middle of any range that is left free, and against the pure element for any added atoms. That with no reservoir has each cell at the potentials that favour it least, of those that the two crystals allow. A relaxation has settled once its forces are under 0.12 eV/Å and the next step promises under 0.03 eV, or once they are under 0.35 eV/Å and two steps have gained under 0.03 eV.", "check_against_measurements": {"summary": "This method failed its comparison with measurements on such contacts. Against 47 published barriers of cleanly laid contacts on III–V crystals, nearly all pure metals and two on an antimony-covered face, it was 0.30 eV off (root mean square), and 0.19 eV too low on average. The difference between two contacts on one crystal was 0.22 eV off, which is worse than the 0.17 eV of predicting none, though the difference between two semiconductors under one metal did beat that. These compounds, the ordered alloys and interface energies are unchecked. So these values are this method's, and aren't known to be a real contact's.", "properties": {}}, "notes": ["every interface is clean and at 0 K; the search lets the outer 3 to 4 Å of each crystal mix, which for a reactive metal can take up most or all of the contact, as that may be only 11 Å thick", "the search is short and can miss the lowest arrangement, and the barriers have no image lowering or band bending", "the k-mesh is shifted to leave out the zone's centre, so states at a band's very edge aren't sampled; a negative barrier means that the Fermi level lies in the band, and its size is rough", "VASP supplied the band edges' small steps from the k-mesh to the true extrema, and the spin–orbit shift", "the comparison with measurements above has no II–VI crystal; in a separate one, electron barriers on ZnS, ZnTe and CdTe were nearly 0.4 eV too low"], "caution": "Some of these results are doubtful; see the notes after them.", "electron_barrier_eV": 1.81, "hole_barrier_eV": 0.6, "hse06_band_gap_eV": 2.41, "interface_energy_J_per_m2": -0.19, "interface_energy_with_no_reservoir_J_per_m2": 0.63, "values_are": "means over the cells", "cells_without_a_result": 0, "barrier_standard_error_eV": 0.3, "barrier_standard_error_is": "from these cells' scatter", "chemical_potentials_against_the_elements_eV": {"Be": -0.47, "Te": -0.47, "La": -1.18, "Ir": -0.59}, "cells": [{"contact_face": "(110)", "contact_strains_percent": [3.9, 3.9], "area_angstrom2": 45.3, "formula": "Be22Ir19La12Te28", "electron_barrier_eV": 2.11, "hole_barrier_eV": 0.3, "interface_energy_J_per_m2": -0.42, "k_mesh": [6, 4, 1], "largest_force_eV_per_angstrom": 0.09, "relaxation_settled": true, "thickest_mixed_layer_angstrom": 1.7, "contact_atoms": 31, "contact_atoms_over_3.6_angstrom_from_the_semiconductors": 18, "structure_from_the_learned_potential": {"lattice_angstrom": [[0.0, 5.66, 0.0], [-8.005, 0.0, 0.0], [3.969, 0.737, 42.709]], "species": ["Ir", "Ir", "Ir", "La", "Ir", "La", "Te", "Ir", "Te", "La", "Te", "Te", "Te", "Be", "Be", "Be", "Be", "Te", "Te", "Te", "Te", "Be", "Be", "Te", "Te", "Be", "Be", "Te", "Te", "Be", "Be", "Te", "Te", "Be", "Be", "Te", "Te", "Be", "Be", "Te", "Te", "Be", "Be", "Te", "Te", "Be", "Be", "Te", "Te", "Be", "Be", "Be", "Be", "Te", "Te", "Te", "La", "Te", "Te", "La", "Ir", "Ir", "La", "Ir", "Ir", "La", "Ir", "Ir", "La", "Ir", "Ir", "Ir", "Ir", "La", "La", "Ir", "Ir", "Ir", "Ir", "La", "La"], "cartesian_positions_angstrom": [[-6.964, 3.784, -17.591], [-2.866, 1.121, -17.435], [-4.904, 5.362, -16.323], [-7.97, 1.026, -16.407], [-4.917, 2.387, -16.197], [-2.312, 3.769, -15.494], [-6.744, 4.062, -14.902], [-3.066, 0.82, -14.781], [-0.882, 1.528, -13.415], [-5.342, 1.73, -13.248], [-3.789, 4.67, -12.459], [-5.995, 1.419, -10.022], [-2.013, 1.545, -10.043], [-0.068, 0.358, -9.525], [-3.898, 0.036, -10.102], [-5.964, 2.852, -8.014], [-2.049, 2.818, -7.998], [-8.014, 4.213, -7.988], [-3.998, 4.272, -8.065], [-6.004, 1.415, -6.004], [-2.001, 1.415, -6.004], [-4.002, 0.0, -6.004], [0.0, 0.0, -6.004], [-4.002, 4.245, -4.002], [0.0, 4.245, -4.002], [-2.001, 2.83, -4.002], [-6.004, 2.83, -4.002], [-2.001, 1.415, -2.001], [-6.004, 1.415, -2.001], [0.0, 0.0, -2.001], [-4.002, 0.0, -2.001], [0.0, 4.245, 0.0], [-4.002, 4.245, 0.0], [-6.004, 2.83, 0.0], [-2.001, 2.83, 0.0], [-6.004, 1.415, 2.001], [-2.001, 1.415, 2.001], [-4.002, 0.0, 2.001], [0.0, 0.0, 2.001], [-4.002, 4.245, 4.002], [0.0, 4.245, 4.002], [-2.001, 2.83, 4.002], [-6.004, 2.83, 4.002], [-2.001, 1.415, 6.004], [-6.004, 1.415, 6.004], [0.0, 0.0, 6.004], [-4.002, 0.0, 6.004], [-4.003, 4.218, 7.989], [-8.01, 4.259, 8.019], [-6.039, 2.828, 8.011], [-1.972, 2.831, 8.05], [-4.045, 0.356, 9.536], [-7.948, 5.7, 10.001], [-6.011, 1.523, 10.037], [-2.009, 1.443, 10.097], [-7.811, 4.54, 12.157], [-0.805, 1.731, 13.303], [-5.633, 1.765, 13.748], [-2.593, 4.603, 14.616], [-6.433, 4.603, 15.372], [-0.908, 3.1, 16.134], [-0.911, 0.447, 16.141], [-3.878, 1.775, 16.225], [-6.995, 1.766, 17.341], [-3.054, 4.598, 17.305], [-7.924, 4.596, 18.602], [-4.983, 3.236, 18.549], [-4.989, 0.306, 18.548], [-1.927, 1.76, 18.807], [-6.942, 1.772, 19.924], [-2.94, 4.57, 19.904], [-0.944, 0.332, 21.267], [-0.951, 3.21, 21.259], [-5.904, 4.591, 21.249], [-4.046, 1.767, 21.29], [-2.916, 4.64, 22.573], [-6.922, 1.741, 22.556], [-5.039, 3.255, 23.923], [-5.02, 0.297, 23.908], [-1.862, 1.775, 23.814], [-7.904, 4.619, 23.976]]}, "structure_relaxed_in_r2scan": {"lattice_angstrom": [[0.0, 5.66, 0.0], [-8.005, 0.0, 0.0], [3.784, 0.375, 42.926]], "species": ["Ir", "Ir", "Ir", "La", "Ir", "La", "Te", "Ir", "Te", "La", "Te", "Te", "Te", "Be", "Be", "Be", "Be", "Te", "Te", "Te", "Te", "Be", "Be", "Te", "Te", "Be", "Be", "Te", "Te", "Be", "Be", "Te", "Te", "Be", "Be", "Te", "Te", "Be", "Be", "Te", "Te", "Be", "Be", "Te", "Te", "Be", "Be", "Te", "Te", "Be", "Be", "Be", "Be", "Te", "Te", "Te", "La", "Te", "Te", "La", "Ir", "Ir", "La", "Ir", "Ir", "La", "Ir", "Ir", "La", "Ir", "Ir", "Ir", "Ir", "La", "La", "Ir", "Ir", "Ir", "Ir", "La", "La"], "cartesian_positions_angstrom": [[-6.904, 4.227, -17.726], [-2.714, 1.433, -17.803], [-4.708, 5.746, -16.458], [-7.831, 1.411, -16.52], [-4.71, 2.755, -16.466], [-2.471, 4.272, -14.882], [-6.435, 4.257, -15.101], [-2.784, 1.436, -15.184], [-0.859, 1.427, -13.446], [-5.099, 1.471, -13.367], [-4.04, 4.323, -12.114], [-6.052, 1.395, -10.084], [-2.068, 1.433, -10.021], [-0.077, 0.287, -9.532], [-4.018, -0.027, -9.964], [-5.997, 2.802, -8.037], [-2.064, 2.788, -8.013], [-8.03, 4.176, -7.981], [-4.031, 4.221, -8.001], [-6.004, 1.415, -6.004], [-2.001, 1.415, -6.004], [-4.002, 0.0, -6.004], [0.0, 0.0, -6.004], [-4.002, 4.245, -4.002], [0.0, 4.245, -4.002], [-2.001, 2.83, -4.002], [-6.004, 2.83, -4.002], [-2.001, 1.415, -2.001], [-6.004, 1.415, -2.001], [0.0, 0.0, -2.001], [-4.002, 0.0, -2.001], [0.0, 4.245, 0.0], [-4.002, 4.245, 0.0], [-6.004, 2.83, 0.0], [-2.001, 2.83, 0.0], [-6.004, 1.415, 2.001], [-2.001, 1.415, 2.001], [-4.002, 0.0, 2.001], [0.0, 0.0, 2.001], [-4.002, 4.245, 4.002], [0.0, 4.245, 4.002], [-2.001, 2.83, 4.002], [-6.004, 2.83, 4.002], [-2.001, 1.415, 6.004], [-6.004, 1.415, 6.004], [0.0, 0.0, 6.004], [-4.002, 0.0, 6.004], [-4.004, 4.216, 7.987], [-8.008, 4.252, 8.015], [-6.035, 2.82, 8.0], [-1.975, 2.835, 8.029], [-4.043, 0.338, 9.54], [-7.955, 5.719, 9.955], [-6.013, 1.518, 10.028], [-2.012, 1.453, 10.087], [-7.863, 4.527, 12.144], [-0.857, 1.718, 13.263], [-5.643, 1.74, 13.732], [-2.586, 4.597, 14.707], [-6.535, 4.585, 15.179], [-0.899, 3.061, 16.157], [-0.9, 0.472, 16.168], [-3.917, 1.785, 16.232], [-6.908, 1.749, 17.341], [-3.08, 4.619, 17.33], [-7.871, 4.607, 18.561], [-4.97, 3.238, 18.662], [-4.972, 0.308, 18.626], [-1.927, 1.768, 18.791], [-6.956, 1.82, 19.918], [-2.881, 4.576, 19.939], [-0.925, 0.332, 21.31], [-0.925, 3.215, 21.278], [-5.946, 4.601, 21.296], [-3.972, 1.769, 21.28], [-2.836, 4.618, 22.62], [-6.94, 1.724, 22.527], [-4.956, 3.218, 23.874], [-4.948, 0.353, 23.866], [-1.906, 1.792, 23.874], [-7.79, 4.617, 24.162]]}}, {"contact_face": "(100)", "contact_strains_percent": [3.9, -2.0], "area_angstrom2": 90.6, "formula": "Be52Ir41La25Te56", "electron_barrier_eV": 1.5, "hole_barrier_eV": 0.9, "interface_energy_J_per_m2": 0.04, "rough_electron_barriers_at_the_semiconductors_upper_and_lower_faces_from_the_field_in_its_middle_eV": [1.43, 1.58], "k_mesh": [6, 2, 1], "largest_force_eV_per_angstrom": 0.345, "relaxation_settled": true, "thickest_mixed_layer_angstrom": 1.6, "contact_atoms": 66, "contact_atoms_over_3.6_angstrom_from_the_semiconductors": 40, "structure_from_the_learned_potential": {"lattice_angstrom": [[0.0, 5.66, 0.0], [-16.009, 0.0, 0.0], [-2.962, 2.779, 42.908]], "species": ["Ir", "Ir", "Ir", "Ir", "Ir", "Ir", "La", "La", "La", "Be", "Ir", "Ir", "Ir", "Ir", "Ir", "La", "La", "La", "Be", "Te", "Te", "Te", "Te", "Te", "Te", "Te", "Te", "Be", "Be", "Be", "Be", "Be", "Be", "Be", "Be", "Te", "Te", "Te", "Te", "Te", "Te", "Te", "Te", "Be", "Be", "Be", "Be", "Te", "Te", "Te", "Te", "Be", "Be", "Be", "Be", "Te", "Te", "Te", "Te", "Be", "Be", "Be", "Be", "Te", "Te", "Te", "Te", "Be", "Be", "Be", "Be", "Te", "Te", "Te", "Te", "Be", "Be", "Be", "Be", "Te", "Te", "Te", "Te", "Be", "Be", "Be", "Be", "Te", "Te", "Te", "Te", "Be", "Be", "Be", "Be", "Te", "Te", "Te", "Te", "Be", "Be", "Be", "Be", "Be", "Be", "Te", "Te", "Be", "Be", "Te", "Te", "Be", "Be", "Te", "Be", "Te", "Be", "Te", "Te", "Te", "Te", "Te", "Te", "La", "La", "Be", "Be", "La", "La", "Ir", "Ir", "Ir", "Ir", "Ir", "Ir", "La", "La", "La", "Ir", "Ir", "Ir", "Ir", "Ir", "Ir", "La", "La", "La", "Ir", "Ir", "Ir", "Ir", "Ir", "Ir", "La", "La", "La", "Ir", "Ir", "Ir", "Ir", "Ir", "Ir", "La", "La", "La", "Ir", "Ir", "Ir", "Ir", "Ir", "Ir", "La", "La", "La"], "cartesian_positions_angstrom": [[-7.93, 1.788, -16.285], [-5.326, 1.878, -16.337], [-0.023, 1.845, -16.272], [-2.631, 1.89, -16.316], [-10.686, 1.756, -16.057], [-13.249, 1.785, -16.062], [-6.587, 4.642, -15.403], [-1.444, 4.686, -15.373], [-12.134, 4.589, -15.228], [-3.982, 2.746, -14.728], [-14.802, 0.414, -14.456], [-3.999, 0.467, -14.514], [-14.762, 3.192, -14.444], [-9.248, 3.143, -14.38], [-9.248, 0.366, -14.373], [-6.554, 1.753, -13.265], [-1.364, 1.806, -13.221], [-11.762, 1.69, -13.015], [-10.27, 4.555, -12.974], [-4.001, 4.175, -12.763], [-15.907, 4.64, -12.4], [-7.95, 4.579, -12.28], [-12.266, 4.469, -11.792], [-14.015, 1.548, -10.063], [-10.001, 1.515, -10.058], [-1.988, 1.398, -10.026], [-5.998, 1.416, -10.021], [-15.908, 5.731, -9.971], [-8.068, 5.747, -9.912], [-12.026, 0.18, -9.778], [-3.998, 0.177, -9.686], [-14.007, 2.832, -8.005], [-1.956, 2.822, -8.002], [-10.02, 2.834, -8.006], [-6.034, 2.828, -7.994], [-15.999, 4.246, -8.038], [-8.013, 4.238, -8.021], [-3.996, 4.184, -8.003], [-12.009, 4.248, -7.96], [-14.008, 1.415, -6.004], [-10.006, 1.415, -6.004], [-6.004, 1.415, -6.004], [-2.001, 1.415, -6.004], [-12.007, 0.0, -6.004], [-8.005, 0.0, -6.004], [-4.002, 0.0, -6.004], [0.0, 0.0, -6.004], [-12.007, 4.245, -4.002], [-8.005, 4.245, -4.002], [-4.002, 4.245, -4.002], [0.0, 4.245, -4.002], [-10.006, 2.83, -4.002], [-6.004, 2.83, -4.002], [-2.001, 2.83, -4.002], [-14.008, 2.83, -4.002], [-10.006, 1.415, -2.001], [-6.004, 1.415, -2.001], [-2.001, 1.415, -2.001], [-14.008, 1.415, -2.001], [-8.005, 0.0, -2.001], [-4.002, 0.0, -2.001], [0.0, 0.0, -2.001], [-12.007, 0.0, -2.001], [-8.005, 4.245, 0.0], [-4.002, 4.245, 0.0], [0.0, 4.245, 0.0], [-12.007, 4.245, 0.0], [-6.004, 2.83, 0.0], [-2.001, 2.83, 0.0], [-14.008, 2.83, 0.0], [-10.006, 2.83, 0.0], [-6.004, 1.415, 2.001], [-2.001, 1.415, 2.001], [-14.008, 1.415, 2.001], [-10.006, 1.415, 2.001], [-4.002, 0.0, 2.001], [0.0, 0.0, 2.001], [-12.007, 0.0, 2.001], [-8.005, 0.0, 2.001], [-4.002, 4.245, 4.002], [0.0, 4.245, 4.002], [-12.007, 4.245, 4.002], [-8.005, 4.245, 4.002], [-2.001, 2.83, 4.002], [-14.008, 2.83, 4.002], [-10.006, 2.83, 4.002], [-6.004, 2.83, 4.002], [-2.001, 1.415, 6.004], [-14.008, 1.415, 6.004], [-10.006, 1.415, 6.004], [-6.004, 1.415, 6.004], [0.0, 0.0, 6.004], [-12.007, 0.0, 6.004], [-8.005, 0.0, 6.004], [-4.002, 0.0, 6.004], [-3.991, 4.236, 7.975], [-8.014, 4.239, 7.982], [-15.998, 4.244, 8.039], [-12.021, 4.252, 8.044], [-5.997, 2.836, 7.988], [-1.984, 2.824, 7.993], [-10.025, 2.839, 7.981], [-14.016, 2.819, 8.003], [-3.995, 5.664, 9.937], [-7.997, 5.699, 9.918], [-1.974, 1.385, 9.984], [-6.0, 1.403, 9.981], [-12.031, 5.661, 10.061], [-0.013, 5.614, 10.085], [-10.033, 1.403, 10.004], [-14.023, 1.403, 10.052], [-10.023, 3.099, 11.661], [-14.029, 3.094, 11.726], [-3.972, 4.215, 11.881], [-1.93, 2.864, 11.892], [-8.002, 4.315, 11.91], [-6.024, 2.854, 11.93], [-15.998, 4.309, 12.2], [-12.014, 4.318, 12.174], [-2.015, 1.591, 14.053], [-6.181, 1.846, 14.217], [-10.128, 1.784, 14.72], [-13.874, 1.732, 14.846], [-4.628, 4.72, 14.984], [-8.37, 4.64, 15.123], [-3.902, 1.867, 15.574], [-0.102, 1.692, 15.585], [-1.174, 4.512, 15.83], [-12.373, 4.58, 15.732], [-15.002, 3.149, 17.033], [-14.998, 0.304, 17.033], [-9.791, 3.18, 17.063], [-9.799, 0.388, 17.064], [-4.144, 3.206, 17.33], [-4.147, 0.455, 17.333], [-6.947, 1.818, 17.632], [-12.341, 1.749, 18.033], [-1.579, 1.733, 18.182], [-8.266, 4.61, 18.736], [-0.255, 4.564, 18.911], [-13.576, 4.562, 18.888], [-5.743, 4.65, 18.834], [-11.008, 4.595, 18.949], [-2.835, 4.609, 19.066], [-14.927, 1.741, 19.998], [-9.554, 1.785, 19.894], [-4.379, 1.807, 20.034], [-12.292, 3.166, 20.88], [-6.995, 3.216, 20.786], [-1.545, 3.194, 20.953], [-12.29, 0.353, 20.886], [-6.992, 0.383, 20.794], [-1.552, 0.355, 20.959], [-14.923, 4.575, 21.85], [-9.628, 4.62, 21.76], [-4.301, 4.637, 21.794], [-13.612, 1.746, 22.865], [-8.304, 1.79, 22.744], [-2.937, 1.794, 22.779], [-10.964, 1.779, 22.769], [-5.632, 1.797, 22.746], [-0.252, 1.757, 22.885], [-12.298, 4.582, 23.823], [-6.968, 4.631, 23.708], [-1.577, 4.607, 23.821], [-9.646, 0.387, 24.688], [-4.275, 0.399, 24.683], [-14.938, 0.316, 24.786], [-9.657, 3.192, 24.675], [-4.252, 3.23, 24.667], [-14.937, 3.178, 24.788], [-12.352, 1.738, 25.734], [-6.959, 1.797, 25.488], [-1.646, 1.774, 25.662]]}, "structure_relaxed_in_r2scan": {"lattice_angstrom": [[0.0, 5.66, 0.0], [-16.009, 0.0, 0.0], [-2.908, 2.789, 42.874]], "species": ["Ir", "Ir", "Ir", "Ir", "Ir", "Ir", "La", "La", "La", "Be", "Ir", "Ir", "Ir", "Ir", "Ir", "La", "La", "La", "Be", "Te", "Te", "Te", "Te", "Te", "Te", "Te", "Te", "Be", "Be", "Be", "Be", "Be", "Be", "Be", "Be", "Te", "Te", "Te", "Te", "Te", "Te", "Te", "Te", "Be", "Be", "Be", "Be", "Te", "Te", "Te", "Te", "Be", "Be", "Be", "Be", "Te", "Te", "Te", "Te", "Be", "Be", "Be", "Be", "Te", "Te", "Te", "Te", "Be", "Be", "Be", "Be", "Te", "Te", "Te", "Te", "Be", "Be", "Be", "Be", "Te", "Te", "Te", "Te", "Be", "Be", "Be", "Be", "Te", "Te", "Te", "Te", "Be", "Be", "Be", "Be", "Te", "Te", "Te", "Te", "Be", "Be", "Be", "Be", "Be", "Be", "Te", "Te", "Be", "Be", "Te", "Te", "Be", "Be", "Te", "Be", "Te", "Be", "Te", "Te", "Te", "Te", "Te", "Te", "La", "La", "Be", "Be", "La", "La", "Ir", "Ir", "Ir", "Ir", "Ir", "Ir", "La", "La", "La", "Ir", "Ir", "Ir", "Ir", "Ir", "Ir", "La", "La", "La", "Ir", "Ir", "Ir", "Ir", "Ir", "Ir", "La", "La", "La", "Ir", "Ir", "Ir", "Ir", "Ir", "Ir", "La", "La", "La", "Ir", "Ir", "Ir", "Ir", "Ir", "Ir", "La", "La", "La"], "cartesian_positions_angstrom": [[-8.05, 1.762, -16.369], [-5.429, 1.967, -16.284], [-0.046, 1.794, -16.263], [-2.666, 1.923, -16.244], [-10.726, 1.741, -16.125], [-13.342, 1.777, -16.131], [-6.679, 4.649, -15.373], [-1.445, 4.667, -15.313], [-12.148, 4.586, -15.297], [-4.04, 2.729, -14.701], [-14.807, 0.382, -14.434], [-4.091, 0.419, -14.493], [-14.788, 3.197, -14.437], [-9.309, 3.142, -14.442], [-9.313, 0.37, -14.401], [-6.66, 1.772, -13.301], [-1.339, 1.814, -13.267], [-11.86, 1.691, -13.133], [-10.241, 4.546, -12.983], [-4.004, 4.176, -12.748], [-15.906, 4.635, -12.369], [-7.957, 4.604, -12.254], [-12.26, 4.472, -11.83], [-13.995, 1.53, -10.033], [-10.011, 1.506, -10.056], [-1.978, 1.412, -10.03], [-5.996, 1.437, -10.025], [-15.912, 5.74, -9.958], [-8.053, 5.762, -9.915], [-12.01, 0.153, -9.786], [-3.993, 0.204, -9.677], [-13.998, 2.831, -8.006], [-1.955, 2.827, -8.013], [-10.016, 2.826, -8.02], [-6.029, 2.836, -8.006], [-15.991, 4.248, -8.029], [-8.014, 4.243, -8.02], [-3.993, 4.197, -7.996], [-12.002, 4.244, -7.952], [-14.008, 1.415, -6.004], [-10.006, 1.415, -6.004], [-6.004, 1.415, -6.004], [-2.001, 1.415, -6.004], [-12.007, 0.0, -6.004], [-8.005, 0.0, -6.004], [-4.002, 0.0, -6.004], [0.0, 0.0, -6.004], [-12.007, 4.245, -4.002], [-8.005, 4.245, -4.002], [-4.002, 4.245, -4.002], [0.0, 4.245, -4.002], [-10.006, 2.83, -4.002], [-6.004, 2.83, -4.002], [-2.001, 2.83, -4.002], [-14.008, 2.83, -4.002], [-10.006, 1.415, -2.001], [-6.004, 1.415, -2.001], [-2.001, 1.415, -2.001], [-14.008, 1.415, -2.001], [-8.005, 0.0, -2.001], [-4.002, 0.0, -2.001], [0.0, 0.0, -2.001], [-12.007, 0.0, -2.001], [-8.005, 4.245, 0.0], [-4.002, 4.245, 0.0], [0.0, 4.245, 0.0], [-12.007, 4.245, 0.0], [-6.004, 2.83, 0.0], [-2.001, 2.83, 0.0], [-14.008, 2.83, 0.0], [-10.006, 2.83, 0.0], [-6.004, 1.415, 2.001], [-2.001, 1.415, 2.001], [-14.008, 1.415, 2.001], [-10.006, 1.415, 2.001], [-4.002, 0.0, 2.001], [0.0, 0.0, 2.001], [-12.007, 0.0, 2.001], [-8.005, 0.0, 2.001], [-4.002, 4.245, 4.002], [0.0, 4.245, 4.002], [-12.007, 4.245, 4.002], [-8.005, 4.245, 4.002], [-2.001, 2.83, 4.002], [-14.008, 2.83, 4.002], [-10.006, 2.83, 4.002], [-6.004, 2.83, 4.002], [-2.001, 1.415, 6.004], [-14.008, 1.415, 6.004], [-10.006, 1.415, 6.004], [-6.004, 1.415, 6.004], [0.0, 0.0, 6.004], [-12.007, 0.0, 6.004], [-8.005, 0.0, 6.004], [-4.002, 0.0, 6.004], [-3.976, 4.239, 7.974], [-8.002, 4.239, 7.964], [-15.983, 4.255, 8.035], [-12.019, 4.266, 8.037], [-5.98, 2.842, 7.984], [-1.962, 2.826, 8.008], [-10.025, 2.855, 7.976], [-14.006, 2.815, 8.048], [-3.962, 5.662, 9.948], [-7.984, 5.716, 9.889], [-1.957, 1.395, 9.996], [-5.973, 1.396, 9.96], [-12.031, 5.692, 10.061], [0.032, 5.638, 10.092], [-10.011, 1.417, 9.974], [-14.0, 1.457, 10.122], [-10.008, 3.139, 11.6], [-13.979, 3.014, 12.085], [-3.957, 4.207, 11.881], [-1.903, 2.874, 11.926], [-7.955, 4.304, 11.842], [-5.992, 2.846, 11.892], [-16.0, 4.34, 12.16], [-11.937, 4.388, 12.148], [-2.019, 1.588, 14.117], [-6.258, 1.854, 14.214], [-10.286, 1.796, 14.949], [-13.88, 2.028, 14.442], [-4.734, 4.704, 14.964], [-8.592, 4.649, 15.007], [-3.975, 1.845, 15.593], [0.065, 1.592, 15.495], [-1.286, 4.468, 15.894], [-12.666, 4.804, 15.751], [-15.063, 3.111, 17.016], [-15.126, 0.36, 17.2], [-9.698, 3.225, 17.147], [-9.675, 0.387, 17.17], [-4.162, 3.22, 17.3], [-4.172, 0.418, 17.31], [-6.899, 1.843, 17.704], [-12.328, 1.863, 17.937], [-1.662, 1.687, 18.136], [-8.26, 4.64, 18.912], [-0.285, 4.421, 18.97], [-13.571, 4.571, 18.794], [-5.587, 4.637, 19.041], [-10.991, 4.635, 18.942], [-2.923, 4.6, 19.17], [-14.961, 1.736, 19.983], [-9.602, 1.801, 19.907], [-4.298, 1.796, 20.101], [-12.318, 3.17, 20.816], [-6.972, 3.141, 20.776], [-1.557, 3.145, 20.953], [-12.303, 0.391, 20.808], [-6.971, 0.445, 20.764], [-1.552, 0.367, 20.944], [-14.925, 4.588, 21.792], [-9.612, 4.621, 21.781], [-4.3, 4.615, 21.908], [-13.61, 1.781, 22.814], [-8.305, 1.757, 22.726], [-2.936, 1.798, 22.842], [-10.974, 1.814, 22.756], [-5.636, 1.762, 22.796], [-0.26, 1.759, 22.89], [-12.303, 4.612, 23.733], [-6.966, 4.624, 23.728], [-1.582, 4.608, 23.805], [-9.634, 0.408, 24.667], [-4.29, 0.415, 24.751], [-14.94, 0.289, 24.713], [-9.64, 3.157, 24.684], [-4.252, 3.157, 24.755], [-14.944, 3.224, 24.708], [-12.371, 1.738, 25.665], [-6.964, 1.84, 25.547], [-1.601, 1.757, 25.68]]}}], "notes_on_the_results": {"notes": ["in cells 1 and 2 the two interfaces together are rich in the semiconductor's anions, as the search could choose among a face's endings and add atoms; a real contact with fewer to draw on could have another barrier", "in all of its cells the two crystals have mixed, so the interface isn't abrupt: the barrier there is that of the mixed layer found, and not of the contact's own crystal and face, and the interface energy includes the heat of that reaction, as far as this thin cell and short search let it go", "the search could add or remove atoms at the chemical potentials given, as if from a reservoir, and the interface energy includes what that gained; had the two crystals been their only source, with pure elements left over, the same cells would give 0.63 J/m², or less if those elements reacted in turn"]}, "run_times": ["structure search with the learned potential PET-MAD, 3 runs (81 to 174 atoms): 477 to 1,161 s each on 16 vCPUs (AMD EPYC).", "r²SCAN relaxation in our DFT code, 2 runs (81 to 174 atoms): 177 to 1,677 s each on 16 vCPUs (AMD EPYC, Intel Xeon).", "r²SCAN single point in our DFT code (81 atoms): 650 s on 16 vCPUs (Intel Xeon).", "r²SCAN single point in our DFT code (174 atoms): 232 s on 60 vCPUs (AMD EPYC)."]}